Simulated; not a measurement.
{"subject": "Diffusion of one Ir adatom at an A step (with a square microfacet), with Ru in every second site of its edge, of Ir(111)", "series": ["Ir adatoms at an A step (with a square microfacet) of Ir(111), with a solute in its edge, in which the solute changes"], "substrate": "The cell has Ir₇₈Ru₂ and one adatom, in 10.83 × 11.17 Å at 90°, and is 24.3 Å high. It was cut from the fcc crystal (a = 3.830 Å in PBEsol), with close-packed rows along x, and its lowest 40 atoms are held. The slab is the vicinal (3 2 2) face, whose straight steps have no kinks and lie only four or five rows apart. The added element's arrangement is a chosen model, and wasn't compared with others, such as mixed, clustered or misfitted ones. The clean slab was relaxed in each semilocal method, also from one random shake, which found nothing lower by over 0.02 eV. No other reconstruction was tried, whatever the real face does.", "method": {"PBEsol": "Plane-wave PAW in the DFT code, with a cutoff of 420 eV (the middle of a smooth one), 3 × 3 k-points centred on Γ, Gaussian smearing of 0.15 eV extrapolated to zero, and a dipole correction. Spin is collinear, with a free moment. Each site and saddle is converged to 0.03 eV/Å on DFT's own forces, and each saddle's DFT curvature along its path is negative or nearly zero, unless a doubt says otherwise. Forces had an SCF tolerance of 1e-6 eV an atom, which is looser than the default. Each energy had the default, and the program's search for lower electronic states. In a magnetic slab that search keeps the order of the slab's moments.", "r²SCAN+rVV10": "Converged in the same way at its own lattice constant (+0.1%), with a cutoff of 570 eV. Its points began at PBEsol's, and it had no search of its own for other sites or paths.", "RPBE": "Converged in the same way at its own lattice constant (+1.5%), with a cutoff of 420 eV. Its points began at PBEsol's, and it had no search of its own for other sites or paths.", "search": "The learned potential PET-MAD-S v1.6.0 and then PET-OMAD-S v1.0.0, corrected to this case's 54 PBEsol points, proposed the structures. From 22 unlike places it found 10 sites and traced 6 paths between sites, and 5 exchanges with one surface atom, of which DFT followed the lowest if it came within about 0.6 eV of the hops. Every energy here is DFT's, but which sites a saddle joins, and the stability of each point in other directions, rest on that corrected potential.", "left_out": "The energies have no zero-point or thermal part, and no spin–orbit coupling. The cell is neutral, and the surface has no defects but those named."}, "known_errors": ["Against 5 measured barriers along steps, r²SCAN+rVV10's median error is 35% (0.27 eV), and against 10 measured Ehrlich–Schwoebel barriers it is 0.15 eV (120% of their mean size), with 0.68 eV the worst. PBEsol's are 39% and 136%, and RPBE's 30% and 98%. Always guessing the median measured value would err by 18% and 0.05 eV (44%), so both miss our marks. It was noticed afterwards that one measured descent probably counts from a trap at the step's brink. Counted so, r²SCAN+rVV10's median error falls to 0.10 eV (85%), which still misses. Real steps have kinks, at which descent can be easier. On flat faces, mostly of metals, r²SCAN+rVV10's barriers have a median error of 26% against 87 measurements, which misses our mark of 20%.", "Against 26 measured adsorption energies of metal atoms, nearly all on metals, r²SCAN+rVV10's median error is 26% (0.53 eV; always guessing the measured median gives 15%), and it binds too strongly in 21. That misses our mark of 10%.", "A harder search from other starts, begun on another potential, was made for 7 random cases of this sort (1 slower one had not ended, and may do worse). It changed none of 27 barriers by over 0.03 eV, and 1 more had a value in only one of the searches. Rearranged structures are only met by chance, and it met one over 0.1 eV below the usual search's lowest in none of those cases.", "In 4 random cases at steps, one more layer with a finer k-mesh and more vacuum changed barriers by a mean of 0.02 eV (4% of their mean size) and at most 0.05 eV, and adsorption energies by a mean of 0.01 eV (1% or less of their mean size) and at most 0.01 eV. It changed one case's Ehrlich–Schwoebel barriers by more, from +0.09 to -0.06 eV by a hop, and from -0.07 to -0.16 by exchange. Wider terraces weren't tried. "], "meanings": "An adsorption energy is from the clean slab and the free atom, and is negative where the atom binds. The terrace's hop runs along the step, between the first and second rows behind the edge's own. A barrier for descending counts from the lowest site at the brink, or from the terrace's if the brink has none. An Ehrlich–Schwoebel barrier is the descent's saddle less that of the terrace's hop. In an exchange the adatom takes the place of an atom of the edge, and pushes it out to the step's foot. Exchange on the terrace and along the foot isn't covered, though on some (100) faces it is the terrace's easier move.", "doubts": ["Some of these results are doubtful; see the notes after them."], "energies_eV": {"barrier for hopping on the terrace": {"r²SCAN+rVV10": 0.409}, "barrier for hopping along the step's foot": {"PBEsol": 1.294, "r²SCAN+rVV10": 1.28, "RPBE": 1.171}, "barrier for descending by a hop": {"PBEsol": 0.542, "r²SCAN+rVV10": 0.51, "RPBE": 0.431}, "Ehrlich–Schwoebel barrier, by a hop": {"PBEsol": -0.325, "r²SCAN+rVV10": -0.198, "RPBE": -0.383}, "barrier for descending by exchange": {"PBEsol": 0.34, "r²SCAN+rVV10": 0.189, "RPBE": 0.338}, "Ehrlich–Schwoebel barrier, by exchange": {"PBEsol": -0.528, "r²SCAN+rVV10": -0.518, "RPBE": -0.476}, "energy at the step's foot, from the terrace": {"PBEsol": -1.607, "r²SCAN+rVV10": -1.612}, "adsorption energy at the step's foot": {"PBEsol": -7.896, "r²SCAN+rVV10": -7.136, "RPBE": -6.189}}, "agreement_between_methods": ["The barrier for hopping along the step's foot spans 0.123 eV among these 3 methods, or 10% of their mean size.", "The adsorption energy at the step's foot spans 1.707 eV among these 3 methods, or 24% of their mean size.", "Of descent by a hop and descent by exchange, descent by exchange is lower in PBEsol, r²SCAN+rVV10 and RPBE.", "They agree on the sign of each energy that more than one of them gives."], "rates_per_second": {"about": "At 25, 100, 250 and 400 °C, for crossing one copy of that saddle from the site that its barrier counts from, by transition-state theory with no tunnelling or recrossing. Every method takes PBEsol's prefactors, which treat the adatom alone, on a held slab, as a quantum harmonic oscillator. The prefactors haven't been checked against measurements, and an error of 0.1 eV in a barrier changes a rate 49-fold at 25 °C and 5.6-fold at 400 °C.", "hopping on the terrace": {"prefactor": "3.0e12, 3.0e12, 3.0e12, 3.0e12 (from vibrations of 3.1, 3.2 and 4.8 THz at the site, and 3.2 and 5.0 THz across the saddle)", "PBEsol": "1.8e3, 1.3e5, 1.6e7, 2.4e8", "r²SCAN+rVV10": "3.6e5, 8.9e6, 3.4e8, 2.6e9", "RPBE": "1.3e4, 6.3e5, 5.2e7, 5.9e8", "fastest_over_slowest": "2.1e2, 71, 21, 11"}, "hopping along the step's foot": {"prefactor": "4.8e12, 4.7e12, 4.7e12, 4.7e12 (from vibrations of 3.1, 3.3 and 4.8 THz at the site, and 2.1 and 5.0 THz across the saddle)", "PBEsol": "6.4e-10, 1.6e-5, 1.6e0, 9.7e2", "r²SCAN+rVV10": "1.1e-9, 2.4e-5, 2.2e0, 1.2e3", "RPBE": "7.7e-8, 7.3e-4, 2.5e1, 8.1e3", "fastest_over_slowest": "1.2e2, 46, 15, 8.3"}, "descending by a hop": {"prefactor": "2.0e12, 2.0e12, 2.0e12, 2.0e12 (from vibrations of 2.4, 2.7 and 5.2 THz at the site, and 3.2 and 5.2 THz across the saddle)", "PBEsol": "1.4e3, 9.6e4, 1.2e7, 1.8e8", "r²SCAN+rVV10": "4.8e3, 2.6e5, 2.4e7, 3.0e8", "RPBE": "1.0e5, 3.0e6, 1.4e8, 1.2e9", "fastest_over_slowest": "75, 32, 12, 6.8"}, "descending by exchange": {"prefactor": "3.0e12, 3.0e12, 3.0e12, 3.0e12 (assumed to be that for hopping on the terrace, so these rates may be tenfold off or more)", "PBEsol": "5.3e6, 7.6e7, 1.6e9, 8.4e9", "r²SCAN+rVV10": "1.9e9, 8.3e9, 4.5e10, 1.1e11", "RPBE": "5.8e6, 8.1e7, 1.6e9, 8.7e9", "fastest_over_slowest": "3.6e2, 1.1e2, 28, 14"}}, "sites_and_saddles_in_PBEsol": {"terrace site": {"nearest_neighbours_A": "2 Ir at 2.41, 1 Ir at 2.42", "distance_beyond_the_edge's_row_A": -2.96, "height_over_the_edge's_row_A": 1.76, "most_displaced_atom_of_the_slab": "Ir, by 0.22 Å", "adatom's_Bader_charge_e": -0.08, "adatom's_Hirshfeld_moment_muB": 0.0, "change_in_the_work_function_eV": -0.35, "atoms_around_the_adatom_A": "Ir 0.00 0.00 0.00; Ir 1.53 -1.17 -1.45; Ir -1.53 -1.17 -1.45; Ir 0.00 1.43 -1.95; Ir 0.00 -3.29 -1.13; Ir 2.72 1.22 -1.98; Ir -2.72 1.22 -1.98; Ir 0.00 -0.73 -3.78"}, "saddle on the terrace": {"nearest_neighbours_A": "1 Ir at 2.38, 1 Ir at 2.39", "distance_beyond_the_edge's_row_A": -3.36, "height_over_the_edge's_row_A": 1.93, "most_displaced_atom_of_the_slab": "Ir, by 0.20 Å", "adatom's_Bader_charge_e": -0.08, "adatom's_Hirshfeld_moment_muB": 0.0, "change_in_the_work_function_eV": -0.36, "adatom's_rough_share_of_the_motion_along_the_path": 0.92, "atoms_around_the_adatom_A": "Ir 0.00 0.00 0.00; Ir -0.78 -1.62 -1.56; Ir 0.74 0.94 -2.07; Ir -2.00 0.80 -2.02; Ir 2.01 -1.47 -1.59; Ru 0.70 -3.72 -1.22; Ir -3.43 -1.50 -1.62; Ir 3.43 0.82 -2.08; Ir -0.68 3.15 -2.55; Ir 0.69 -1.15 -3.90"}, "site at the brink": {"energy_over_the_terrace_site_eV": -0.321, "nearest_neighbours_A": "1 Ru at 2.38, 1 Ir at 2.44, 1 Ir at 2.49", "distance_beyond_the_edge's_row_A": -0.54, "height_over_the_edge's_row_A": 1.88, "most_displaced_atom_of_the_slab": "Ru, by 0.12 Å", "adatom's_Bader_charge_e": -0.16, "adatom's_Hirshfeld_moment_muB": 0.0, "change_in_the_work_function_eV": -0.38, "atoms_around_the_adatom_A": "Ir 0.00 0.00 0.00; Ru -1.39 -0.98 -1.67; Ir 1.48 -0.97 -1.67; Ir 0.05 1.35 -2.09; Ir -2.67 1.30 -2.14; Ir 2.80 1.29 -2.14; Ir 0.05 -0.73 -3.93"}, "saddle of the descent by a hop": {"energy_over_the_terrace_site_eV": 0.221, "nearest_neighbours_A": "1 Ru at 2.29, 1 Ir at 2.36", "distance_beyond_the_edge's_row_A": 0.67, "height_over_the_edge's_row_A": 1.8, "most_displaced_atom_of_the_slab": "Ir, by 0.14 Å", "adatom's_Bader_charge_e": -0.17, "adatom's_Hirshfeld_moment_muB": 0.0, "change_in_the_work_function_eV": -0.28, "adatom's_rough_share_of_the_motion_along_the_path": 0.97, "atoms_around_the_adatom_A": "Ir 0.00 0.00 0.00; Ru -1.39 0.25 -1.80; Ir 1.50 0.25 -1.80; Ir 0.05 2.47 -2.30; Ir 0.05 0.46 -4.11; Ir -1.30 -1.80 -3.55; Ir 1.42 -1.81 -3.55"}, "saddle of the descent by exchange": {"energy_over_the_terrace_site_eV": 0.018, "nearest_neighbours_A": "1 Ru at 2.30, 1 Ir at 2.46, 1 Ir at 2.49", "distance_beyond_the_edge's_row_A": -0.39, "height_over_the_edge's_row_A": 1.28, "most_displaced_atom_of_the_slab": "Ru, by 1.26 Å, with its neighbours 1 Ir at 2.30, 1 Ir at 2.37, 1 Ir at 2.40, 1 Ir at 2.68 Å", "adatom's_Bader_charge_e": -0.16, "adatom's_Hirshfeld_moment_muB": 0.0, "change_in_the_work_function_eV": -0.08, "adatom's_rough_share_of_the_motion_along_the_path": 0.45, "atoms_around_the_adatom_A": "Ir 0.00 0.00 0.00; Ru -1.27 -1.64 -0.98; Ir 0.83 1.68 -1.59; Ir 2.14 -0.59 -1.13; Ir -1.87 1.58 -1.52; Ir 0.83 -0.45 -3.39; Ir -3.40 -0.60 -1.14; Ir -1.86 -0.46 -3.31; Ir -0.48 -2.81 -2.92; Ir 3.56 1.57 -1.59"}, "site at the step's foot": {"energy_over_the_terrace_site_eV": -1.607, "nearest_neighbours_A": "1 Ir at 2.52, 1 Ir at 2.53, 1 Ru at 2.55, 1 Ir at 2.57, 1 Ir at 2.72", "distance_beyond_the_edge's_row_A": 2.25, "height_over_the_edge's_row_A": -0.01, "most_displaced_atom_of_the_slab": "Ir, by 0.09 Å", "adatom's_Bader_charge_e": -0.1, "adatom's_Hirshfeld_moment_muB": 0.0, "change_in_the_work_function_eV": -0.08, "atoms_around_the_adatom_A": "Ir 0.00 0.00 0.00; Ir -1.40 0.09 -2.10; Ir 1.41 0.09 -2.10; Ru -1.36 2.12 -0.42; Ir 1.36 2.15 -0.41; Ir 0.00 -2.15 -1.66; Ir -0.01 2.41 -2.65; Ir -2.72 -2.19 -1.74; Ir 2.73 -2.20 -1.74"}, "saddle along the step's foot": {"energy_over_the_terrace_site_eV": -0.313, "nearest_neighbours_A": "1 Ir at 2.40, 1 Ru at 2.60, 1 Ir at 2.63, 1 Ir at 2.78", "distance_beyond_the_edge's_row_A": 2.79, "height_over_the_edge's_row_A": -0.09, "most_displaced_atom_of_the_slab": "Ru, by 0.19 Å", "adatom's_Bader_charge_e": -0.1, "adatom's_Hirshfeld_moment_muB": 0.0, "change_in_the_work_function_eV": -0.09, "adatom's_rough_share_of_the_motion_along_the_path": 0.97, "atoms_around_the_adatom_A": "Ir 0.00 0.00 0.00; Ir 0.18 0.68 -2.29; Ru 0.17 2.55 -0.47; Ir -1.18 -1.63 -1.70; Ir 1.51 -1.61 -1.69; Ir -2.56 0.64 -2.13; Ir 2.91 0.65 -2.14; Ir -2.54 2.72 -0.45; Ir 2.89 2.72 -0.45; Ir -1.19 2.95 -2.67; Ir 0.18 -3.98 -1.29"}}, "clean_surface": {"work_function_eV": {"PBEsol": 5.34, "r²SCAN+rVV10": 5.34, "RPBE": 5.07}, "largest_Hirshfeld_moment_of_an_atom_muB": {"PBEsol": 0.0, "r²SCAN+rVV10": 1.12, "RPBE": 0.0}}, "free_atom": {"moment_muB": {"PBEsol": 3.0, "r²SCAN+rVV10": 3.0, "RPBE": 3.0}}, "notes_on_the_results": {"doubts": ["The clean slab is magnetic in r²SCAN+rVV10 (up to 1.12 μB on an atom), but not in PBEsol and RPBE. That magnetism may be an error of the functional, which its values then carry."]}, "run_times": ["r²SCAN+rVV10 relaxation of a bulk metal in the DFT code (1 atoms): 12 s on 8 vCPUs (AMD EPYC).", "r²SCAN+rVV10 relaxation of a clean slab (80 atoms): 5,252 s on 16 vCPUs (Intel Xeon).", "PBEsol relaxation of a bulk metal in the DFT code (1 atoms): 8 s on 8 vCPUs (AMD EPYC).", "PBEsol relaxation of a clean slab, 2 runs (80 atoms): 151 to 873 s each on 16 vCPUs (Intel Xeon).", "search for sites and paths on the learned potential PET-MAD-S v1.6.0 (81 atoms): 980 s on 8 vCPUs (AMD EPYC).", "PBEsol single points that steer the search in the DFT code, 10 runs (81 atoms): 178 to 432 s each on 16 vCPUs (AMD EPYC, Intel Xeon).", "search for sites and paths on the learned potential PET-OMAD-S v1.0.0, corrected to the DFT points so far, 5 runs (81 atoms): 175 to 553 s each on 8 vCPUs (AMD EPYC, Intel Xeon).", "PBEsol points that settle a minimum, and its search for lower states, in the DFT code, 3 runs (81 atoms): 473 to 998 s each on 16 vCPUs (AMD EPYC, Intel Xeon).", "PBEsol points that settle a saddle, and its search for lower states, in the DFT code, 4 runs (81 atoms): 999 to 1,432 s each on 16 vCPUs (AMD EPYC, Intel Xeon).", "PBEsol points that settle a saddle, and its search for lower states, in the DFT code, 2 runs (81 atoms): 58 to 135 s each on one H100.", "PBEsol single point of a clean slab, with the search for lower states, in the DFT code (80 atoms): 367 s on 16 vCPUs (AMD EPYC).", "PBEsol states of a free atom in the DFT code (1 atoms): 30 s on 8 vCPUs (AMD EPYC).", "PBEsol single points for the adatom's vibrations in the DFT code, 6 runs (81 atoms): 170 to 270 s each on 16 vCPUs (AMD EPYC, Intel Xeon).", "r²SCAN+rVV10 single point of a clean slab, with the search for lower states, in the DFT code (80 atoms): 5,145 s on 16 vCPUs (Intel Xeon).", "r²SCAN+rVV10 states of a free atom in the DFT code (1 atoms): 242 s on 8 vCPUs (AMD EPYC).", "r²SCAN+rVV10 points that settle a minimum, and its search for lower states, in the DFT code, 3 runs (81 atoms): 2,776 to 7,325 s each on 16 vCPUs (AMD EPYC, Intel Xeon).", "r²SCAN+rVV10 points that settle a saddle, and its search for lower states, in the DFT code, 4 runs (81 atoms): 3,819 to 7,628 s each on 16 vCPUs (AMD EPYC, Intel Xeon).", "r²SCAN+rVV10 points that settle a saddle, and its search for lower states, in the DFT code, 2 runs (81 atoms): 109 to 226 s each on one H100.", "RPBE relaxation of a bulk metal in the DFT code (1 atoms): 9 s on 8 vCPUs (AMD EPYC).", "RPBE relaxation of a clean slab, 2 runs (80 atoms): 212 to 574 s each on 16 vCPUs (AMD EPYC).", "RPBE single point of a clean slab, with the search for lower states, in the DFT code (80 atoms): 1,764 s on 16 vCPUs (Intel Xeon).", "RPBE states of a free atom in the DFT code (1 atoms): 49 s on 8 vCPUs (AMD EPYC).", "RPBE points that settle a minimum, and its search for lower states, in the DFT code, 3 runs (81 atoms): 504 to 2,140 s each on 16 vCPUs (AMD EPYC, Intel Xeon).", "RPBE points that settle a saddle, and its search for lower states, in the DFT code, 4 runs (81 atoms): 672 to 2,023 s each on 16 vCPUs (AMD EPYC, Intel Xeon).", "RPBE points that settle a saddle, and its search for lower states, in the DFT code, 2 runs (81 atoms): 50 to 54 s each on one H100."]}